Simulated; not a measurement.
{"formula": "Ba2Ir2InSn3", "space_group": "Cm", "property": "orbital make-up of the electronic states", "method": {"name": "r²SCAN, with Löwdin's projections of the states", "program": "our DFT code", "known_error": "In our tests on 61 crystals, our DFT code and VASP agreed within 0.05 eV on a centre and 1 point on a share nine times in ten, but another choice of orbitals often changes a share by 10 to 60% of itself, and typically moves a centre by 0.1 eV, or by 0.3 for an early metal's d and 0.7 for a metal's p."}, "notes": ["Our DFT code projects the states on free atoms' orbitals, made orthogonal by Löwdin's method, and our own script averages over energy, so counts and shares are approximate.", "A shell's centre is the mean energy of the middle 80% of its filled states, over all its element's atoms, and its marks are the means around their 10% and 90% points. Its count includes its share of the bonds, so a formally empty shell has one too.", "Energies are from the Fermi level, and states are counted down to −12 eV, or −17 for Ba 5p, In 5s, In 5p, Sn 5s and Sn 5p. A shell may have gaps between its marks, so its centre is a mean and needn't be a level. Weight in a distant band can pull a mark far out, and the centre too.", "Densities of states are of both spins, and are converged to about 5%, except beside narrow peaks and in dips. Those at the Fermi level are averaged over about 0.1 eV, so beside a steep edge they take in its tail.", "The rest of the states lies in shells that aren't named, such as most elements' outer s, or in no orbital, as between the atoms. Most metals' empty p shells aren't projected on, so their neighbours' counts and shares take in part of that weight.", "The empty d shell of Ba is projected on for the shares, and not for the counts.", "The d shell of Ba is wide enough to take in part of the neighbours' states, so its weight at the Fermi level can be too high.", "These states are calculated without spin–orbit coupling, which would split Ba 5p, In 5p, Ir 5d and Sn 5p."], "values": {"filled_shells": {"Ba 5p": {"electrons_per_atom": 6.0, "centre_eV": -13.75, "lower_mark_eV": -14.0, "upper_mark_eV": -13.3}, "Ir 5d": {"electrons_per_atom": 8.3, "centre_eV": -2.3, "lower_mark_eV": -4.1, "upper_mark_eV": -0.9}, "In 5s": {"electrons_per_atom": 1.3, "centre_eV": -5.46, "lower_mark_eV": -8.5, "upper_mark_eV": -1.6}, "In 5p": {"electrons_per_atom": 2.3, "centre_eV": -2.76, "lower_mark_eV": -8.6, "upper_mark_eV": -0.4}, "Sn 5s": {"electrons_per_atom": 1.5, "centre_eV": -7.42, "lower_mark_eV": -9.6, "upper_mark_eV": -2.8}, "Sn 5p": {"electrons_per_atom": 2.9, "centre_eV": -2.88, "lower_mark_eV": -6.9, "upper_mark_eV": -0.5}}, "states_at_the_fermi_level_per_eV_per_atom": 0.51, "mean_states_per_eV_per_atom_in_ranges_from_the_fermi_level": {"−1.5 to 0 eV": 0.69, "−0.3 to 0 eV": 0.57, "0 to 0.3 eV": 0.46, "0 to 1.5 eV": 0.39}, "shares_at_the_fermi_level_percent": {"Sn 5p": 30, "Ir 5d": 27, "Ba 5d": 21, "In 5p": 10, "Sn 5s": 3, "In 5s": 1, "the rest": 6}, "states_at_the_fermi_level_per_eV_per_atom_of_its_element": {"Ba 5d": 0.43, "Ir 5d": 0.56, "In 5s": 0.059, "In 5p": 0.42, "Sn 5s": 0.045, "Sn 5p": 0.42}}, "structure": {"cell": {"a": 12.491, "b": 4.422, "c": 7.753, "beta": 90.25}, "sites": [["Ba", "2a", 0, 0, 0], ["Ba", "2a", 0.1048, 0, 0.5031], ["Ir", "2a", 0.271, 0, 0.9985], ["Ir", "2a", 0.8311, 0, 0.5092], ["In", "2a", 0.3868, 0, 0.3053], ["Sn", "2a", 0.3843, 0, 0.6958], ["Sn", "2a", 0.7177, 0, 0.809], ["Sn", "2a", 0.7231, 0, 0.2009]], "relaxed_in": "r²SCAN", "starting_structure": "a calculated one from the Open Quantum Materials Database"}, "ground_state": {"method": "r²SCAN", "program": "our DFT code", "energy_above_hull_meV_per_atom": 4, "magnetic_order": "none"}, "notes_on_the_results": {"notes": ["Within 1.5 eV of the Fermi level the density of states, per eV and atom and averaged over about 0.1 eV, is highest (0.95) at −1.30 eV. Within 1.5 eV of the Fermi level it is lowest (0.30) at +1.15 eV."]}, "run_times": {"this_property": ["Our DFT code, r²SCAN single point with density of states, 2 runs (8 atoms, 405 k-points, 2,304-point k-mesh for the density of states): 1.9 min each on 16 vCPUs (AMD EPYC).", "Of these, the runs added for the analysis of the shells (methods run: r²SCAN) used 30 vCPU-minutes.", "Of these, the runs added for the analysis of the Fermi level (methods run: r²SCAN) used 31 vCPU-minutes.", "A calculation may also rest on runs that weren't added for it."]}}